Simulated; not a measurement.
{"step": "H2* + Br* → HBr* + H*", "face": "ε-TaN(10-11)", "about": "Part of a network of reactions for the thermal atomic layer deposition of TaN on itself. The slab was cut from the crystal at rev-vdW-DF2's lattice (a = 5.210, c = 2.913 Å), and is 9.2 Å thick, with its lowest 58% of atoms held and N outermost. In rev-vdW-DF2 it had the lowest surface energy of 12 endings with the film's own formula, of 4 low-index faces that aren't polar, each in its smallest cell. In rev-vdW-DF2's tests of this slab with Cl, CO and an adatom, a finer k-mesh than the energies' moved an energy of adsorption by up to 0.02 eV (0.7%), a wider cell (where the site was the same) by 0.006 eV (0.3%), and more held layers by 0.03 eV (1.1%), where the percentages are of those energies' mean size. Vibrations are taken on a rigid slab, so by the reduced mass the stretch of a bond to one of its N, other than H's, can be a quarter or more too low. The film is taken to be this form of the crystal, though it may grow in another, or be amorphous.", "method": "Plane-wave PAW DFT in our DFT code. rev-vdW-DF2 made the structures and vibrations, from starts that learned potentials proposed, and r²SCAN+rVV10, optB88-vdW and RPBE are single points on those structures. optB88-vdW is close kin to rev-vdW-DF2, so their agreement shows little, and RPBE has no dispersion, so it binds large fragments too weakly. A star marks what is adsorbed. Each fragment is alone in its cell on a clean face, where a film that grows is crowded and rough. Energies are electronic, with no zero-point energy unless they say so. The slab is Ta48N48, with its lowest 56 atoms held, in a cell of 1.12 nm² by 25 Å, with a dipole correction. Its k-mesh is 2×2 shifted for structures and 3×3 shifted for energies, which are extrapolated from a Gaussian smearing of 0.2 eV. Each energy had a search for lower electronic states. rev-vdW-DF2's also tested for a magnet, and the other methods have spin only where it found one. Wavenumbers are with the slab held still, so by the reduced mass the stretch of a bond to one of its atoms is too low, by up to about half where that atom is much the lighter. Reactants and products are each at their lowest found, and apart, from runs that aren't among those timed here. For a metal complex that any cycle doses, a whole silane, H2, O2, O3 and N2O, that is only among the forms in which it lands from the gas. Atoms count as bonded within 1.22 times the sum of their covalent radii plus 0.1 Å, and hollows of different stacking aren't told apart.", "search": "The learned potential PET-MAD began 36 scans and 80 guesses with the bonds half made, and refined the lowest. Another learned potential climbed from 32 copies of the lowest tops. DFT tried 1 of the lowest paths, and a lower one may exist. Moves between sites and conformers are taken to be faster than the step. One calculator jumped between all these structures, which is the likely cause of any warning on its trajectory's energy.", "known_errors": ["Against 15 barriers of small molecules on Ru, Rh, Ir and NiAl, derived from measurements (three are those of functionals that match molecular beams, one of them RPBE), the mean absolute error was 0.41 eV (46% of the mean size) in rev-vdW-DF2, 0.50 (55%) in r²SCAN+rVV10, 0.35 (39%) in optB88-vdW and 0.16 (18%) in RPBE. On average rev-vdW-DF2 put the 7 from the gas 0.56 eV (77%) too low, the 5 splittings on the surface 0.29 eV (31%) too low and the 3 recombinations 0.28 eV (22%) too high. In rev-vdW-DF2, 29 differences between them of over 0.2 eV (0.87 on average) were 58% off, and 86% had the right sign. So rev-vdW-DF2 missed our pass mark (0.2 eV and 25%, with differences under 50% off and 85% right in sign). RPBE met it. Trends between faces are barely tested. No measured case had a halogen, a precursor or a large ligand, or was on Mo or a silicide.", "A random 162 steps were searched again on PET-MAD alone, about three times as hard and from another seed. In rev-vdW-DF2 its top was over 0.1 eV lower (about 14% of a typical barrier) in 24, and that much higher in 11. Only 10 of the lower ones were converged saddles that lead to the products, and those were at most 0.5 eV lower.", "As a test of the program alone, VASP made r²SCAN+rVV10 single points on the same structures for 1099 steps of smaller fragments without spin. Its barriers differed from our DFT code's by a mean 0.004 eV (0.6% of their mean size), and by at most 0.03."], "outcome": "The top is a saddle that was converged on DFT's forces, with a negative curvature along its mode. DFT relaxations from its two sides gave the structures before and after it. Those could stop at 0.05 eV/Å, so either may be a shelf and no true minimum.", "rates": {"about": "By transition-state theory, at kT/h over the highest in free energy of the top and the two sides, with no tunnelling, diffusion or count of equivalent paths. Where two fragments meet, a constant is per site, and is to be multiplied by both coverages. The adsorbate's atoms vibrate harmonically on a rigid slab, with imaginary modes and those under 50 cm⁻¹ raised to that, which understates the entropy of what is loosely bound.", "°C": [200, 300, 400], "backward": {"rev-vdW-DF2_zero_point_change_to_the_top_eV": -0.02, "rev-vdW-DF2_prefactor_over_the_top_at_300_°C_per_s": "2.3e+12", "log10_rate_constant_per_s": {"rev-vdW-DF2": [1.2, 3.2, 4.6], "r²SCAN+rVV10": [0.2, 2.4, 3.9], "optB88-vdW": [0.9, 2.9, 4.3], "RPBE": [0.7, 2.8, 4.2], "range": [1.0, 0.8, 0.7], "range_without_RPBE": [1.0, 0.8, 0.7]}}}, "in_rev-vdW-DF2": {"apart": {"Br*": "Br to 2 Ta", "HBr*": "Br to 1 Ta", "H*": "H to 2 Ta"}, "along_the_path": {"before": {"eV_against_the_top_on_the_structures_mesh": -1.92, "parting_H1–H2_Å": 0.75, "forming_H1–Br3_Å": 3.99, "bonded": "Br to 2 Ta"}, "top": {"eV_against_the_top_on_the_structures_mesh": 0.0, "parting_H1–H2_Å": 1.58, "forming_H1–Br3_Å": 1.89, "bonded": "H to 1 N; Br to 2 Ta"}, "after": {"eV_against_the_top_on_the_structures_mesh": -0.02, "parting_H1–H2_Å": 2.08, "forming_H1–Br3_Å": 1.66, "bonded": "H to 1 N; Br to 2 Ta"}}, "at_the_top": {"bonds_to_the_slab_Å": {"H2–N(s)": [1.06], "Br3–Ta(s)": [2.62, 2.84]}, "bader_charge_e": -0.2, "bader_charges_e": {"H1": -0.16, "H2": 0.36, "Br3": -0.4}, "work_function_eV": {"clean": 4.28, "with_it": 4.3}, "d_band_centre_of_the_bonded_atoms_when_clean_eV": 0.88, "largest_move_of_a_slab_atom_Å": 0.12, "wavenumbers_cm-1": "417i 77 101 169 447 684 809 896 2564", "structure_Å": "H1 0.00 0.00 2.19; H2 -1.12 -0.23 1.10; Br3 1.60 -0.59 1.37; N(s) -1.35 -0.57 0.11; Ta(s) 0.18 -1.62 -0.86; Ta(s) 2.36 1.04 -0.53"}}, "notes": ["H2* has no energy, as it relaxed to 2 H*."], "run_times": ["a search for a fragment's poses with the learned potential PET-MAD (98 atoms): 335 s on 16 vCPUs (AMD EPYC).", "a search for a step's saddles with the learned potential PET-MAD (99 atoms): 3,532 s on 16 vCPUs (AMD EPYC).", "rev-vdW-DF2 search for a saddle and its ends in our DFT code, with the learned potential PET-MAD choosing the steps (99 atoms): 741 s on 16 vCPUs (Intel Xeon).", "rev-vdW-DF2 relaxation of a slab in our DFT code (96 atoms): 72 s on 16 vCPUs (AMD EPYC).", "rev-vdW-DF2 single point on a slab in our DFT code, with a search for lower electronic states, 3 runs (96 to 99 atoms): 51 to 1,028 s each on 16 vCPUs (AMD EPYC, Intel Xeon).", "r²SCAN+rVV10 single point on a slab in our DFT code, with a search for lower electronic states, 2 runs (96 to 99 atoms): 514 to 686 s each on 16 vCPUs (Intel Xeon).", "optB88-vdW single point on a slab in our DFT code, with a search for lower electronic states, 2 runs (96 to 99 atoms): 78 to 172 s each on 16 vCPUs (AMD EPYC, Intel Xeon).", "RPBE single point on a slab in our DFT code, with a search for lower electronic states, 2 runs (96 to 99 atoms): 131 to 153 s each on 16 vCPUs (Intel Xeon).", "searches for saddles and their ends with a learned potential, and not DFT (99 atoms): 37 s on one shared H100.", "rev-vdW-DF2 force constants of an adsorbate by finite differences in our DFT code (99 atoms): 832 s on 16 vCPUs (Intel Xeon)."]}